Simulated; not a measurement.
{"formula": "ZrNiPt2", "space_group": "I4/mmm", "property": "relaxed structure and formation energy", "method": {"name": "r²SCAN", "program": "our DFT code", "known_error": "On alloys and other crystals with few anions or none in our tests, it missed measured formation enthalpies by 0.05 eV per atom and volumes by 1.5% on average. Its competing phases and elements may have used any of our builds. Put on one zero, their energies agreed within 0.13 meV per atom in nine of ten, but about one magnetic run in fifty ended in another state."}, "notes": ["A learned potential took the relaxation's first steps, and DFT finished it. No distortion of lower symmetry was looked for, except any that an order of spins or orbitals brings, so the crystal may be unstable against one.", "The values with spin–orbit coupling rest on a further run, with no atom moved. All the others leave it out. In our tests on six compounds, our DFT code and VASP differed by 0.01 eV per atom on average in the coupling's effect on the formation energy.", "The hull is built from a list of measured and predicted phases of these elements, in the same method. Most of those were relaxed by a learned potential and then loosely by DFT, which in a few left the potential's cell as it was.", "In our tests the cohesive energies of 22 transition metals missed by 0.4 eV per atom on average, and a compound carries its elements' errors in proportion.", "The states at the Fermi level are averaged over about 0.1 eV.", "The formation energy is relative to ω-Zr (lower in r²SCAN than its usual form), ferromagnetic fcc Ni and fcc Pt."], "structure": {"cell": {"a": 3.929, "c": 7.951}, "sites": [["Zr", "2a", 0, 0, 0], ["Ni", "2b", 0, 0, 0.5], ["Pt", "4d", 0, 0.5, 0.25]], "relaxed_in": "r²SCAN", "before_relaxation": {"source": "a calculated one from the Alexandria database", "space_group": "I4/mmm", "cell": {"a": 3.965, "c": 8.021}, "sites": [["Zr", "2a", 0, 0, 0], ["Ni", "2b", 0, 0, 0.5], ["Pt", "4d", 0, 0.5, 0.25]]}}, "values": {"formation_energy_eV_per_atom": -0.872, "energy_above_hull_meV_per_atom": 63, "cohesive_energy_eV_per_atom": 6.3, "band_gap_eV": 0.0, "states_at_fermi_level_per_eV_per_atom": 0.45, "unenhanced_sommerfeld_coefficient_mJ_per_K2_per_mol_of_atoms": 1.05, "density_g_per_cm3": 14.61, "volume_Å3_per_atom": 15.34, "magnetic_order": "none", "formation_energy_with_spin_orbit_eV_per_atom": -0.857, "band_gap_with_spin_orbit_eV": 0.0, "states_at_fermi_level_with_spin_orbit_per_eV_per_atom": 0.45, "dimensions_of_bonding": 3, "is_polar": false, "nearest_neighbours_Å": {"Pt–Pt": 2.78, "Zr–Ni": 2.78}, "neighbours": {"Zr": "4 Ni at 2.78 Å and 8 Pt at 2.79 Å [cuboctahedron]", "Ni": "4 Zr at 2.78 Å and 8 Pt at 2.79 Å [cuboctahedron]", "Pt": "4 Pt at 2.78 Å, 4 Zr at 2.79 Å and 4 Ni at 2.79 Å [cuboctahedron]"}, "shortest_distances_of_other_pairs_Å": {"Zr–Zr": 3.93, "Ni–Ni": 3.93}, "lowest_mixture_of_other_formulas": [{"formula": "ZrPt3", "space_group": "P6_3/mmc", "share_of_atoms": 0.5, "formation_energy_eV_per_atom": -1.119, "structure_is_from": "the Materials Project"}, {"formula": "ZrNi2Pt", "space_group": "Cmcm", "share_of_atoms": 0.5, "formation_energy_eV_per_atom": -0.709, "structure_is_by_analogy": true}], "energy_above_that_mixture_meV_per_atom": 42}, "notes_on_the_results": {"notes": ["The crystal lies 63 meV per atom above another structure of this formula, one from our own calculations in space group Cmcm. That structure has a formation energy of −0.935 eV per atom and 15.2 Å³ per atom, and is listed with 16 atoms in its primitive cell. On its own mesh of k-points, that structure's gap is zero in r²SCAN.", "No lower state came from starting with parallel or opposed spins."]}, "run_times": {"relaxation_and_ground_state": ["The learned potential PET-OMat, first guess at the structure, which DFT may not use (4 atoms): 10 s on 4 vCPUs (AMD EPYC).", "Our DFT code, r²SCAN single point, 8 runs: from 6 s (4 atoms, 600 k-points, light settings) to 46 s (8 atoms, 300 k-points, spin-polarised, light settings) on 4 vCPUs (Intel Xeon), summing to 2.1 min.", "Our DFT code, r²SCAN relaxation (4 atoms, 600 k-points, 5 steps): 14 s on 4 vCPUs (Intel Xeon).", "Our DFT code, r²SCAN relaxation (4 atoms, 3,456 k-points, 5 steps): 14 s on 16 vCPUs (Intel Xeon).", "Our DFT code, r²SCAN single point with band energies (4 atoms, 800 k-points, bands at 301 k-points): 15 s on 4 vCPUs (Intel Xeon).", "Our DFT code, r²SCAN single point with density of states (4 atoms, 15×15×15 k-mesh): 19 s on 4 vCPUs (Intel Xeon).", "Our DFT code, r²SCAN+SOC single point with density of states (4 atoms, 15×15×15 k-mesh): 27 s on 16 vCPUs (Intel Xeon).", "Together these used 23 vCPU-minutes."]}}